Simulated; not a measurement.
{"material": "amorphous SiO₂/largely crystalline HfO₂ with an oxide layer of Tl, at 10.9×10¹⁴ cations/cm²", "family": "thinner and thicker dipole layers between amorphous silica and largely crystalline hafnia", "design": {"dopant": "Tl", "codopant": null, "share": 50, "cations": 12}, "added_cations_1e14_per_cm2": {"Tl": 10.88}, "method": "Learned potentials made this structure. NEP89 quenched the two films, and PET-MAD relaxed them, and then, with every mass set to 25 u, melted the middle of the stack at 5000 K, held it at 3200 K for 4.5 ps, cooled it to 1400 K in 9 ps and then to 100 K, and relaxed it. r²SCAN at 500 eV (PAW, Γ point, dipole correction) then relaxed it for up to 12 steps, towards 0.12 eV/Å. Atoms tagged 0 stayed where the potentials put them, and those tagged 2 moved as one body. The undoped stacks' and crystalline oxides' values were calculated beforehand in the DFT code, with the same PAW files. A threshold shift is the vacuum step of a blank, which is the same stack with a layer of HfO₂, less this stack's. The blank's layer has as many cations as this one. What HSE06 adds to the blank is taken from a blank with eight. No cell was tested for whether bonds still join the silica to the hafnia.", "check_against_measurements": "At this dose the method failed its check. With La, Al and Y, mean shifts from the blank were 0.37 V off, where predicting no shift gives 0.29, though the three came out in the measured order. From the stack with no layer, which wasn't the check's zero, they were 0.20 V off. The measured values were interpolated or scaled from other doses, and the other elements and quantities are unchecked at this one. No measured shift was compared for Tl.", "limits": "There is no silicon channel, gate metal or fixed charge, and the layer was put at the interface by hand. The potentials have no explicit long-range electrostatics. PET-MAD's energies favour large dipoles more than r²SCAN's do, so it probably exaggerates differences between layers. The slab's free faces can set its gap. The melt's height is fixed by an assumed volume for each oxide, which the added thickness mostly repeats.", "note": "This is one small glass. Its step scatters from glass to glass by 0.6 to 1.2 V, depending on the layer, so only the mean of many is a prediction. A state's shares are as the DFT code divides it among the atoms, and another division would give other shares.", "zero_of_the_shifts": "The blank only adds HfO₂ to HfO₂, which should shift nothing, yet its vacuum step lies 0.41 ± 0.05 V from that of the stack with no layer, for an unknown cause. So the zero of these shifts is unsure by about that much, and those from the blank were mostly more negative than the measured ones.", "threshold_shift_of_all_cells_V": {"mean": -1.462, "standard_error": 0.076, "cells": 119, "mean_from_the_stack_with_no_layer": -1.042}, "r2SCAN": {"vacuum_step_hafnia_less_silica_eV": -0.456, "slab_gap_eV": 2.857, "highest_filled_state_shares": {"O": 0.55, "Si": 0.01, "Hf": 0.03, "Tl": 0.41}, "lowest_empty_state_shares": {"O": 0.31, "Si": 0.01, "Hf": 0.02, "Tl": 0.66}, "threshold_shift_V": -1.373, "largest_force_left_eV_per_angstrom": 0.097, "dopants": {"Tl": {"effective_coordination_number": 2.74, "oxygen_bond_angstrom": 2.527, "share_of_its_oxygens_on_Si": 0.45, "share_of_its_oxygens_on_Hf": 0.55}}, "Si_O_Si_bridges": 45, "oxygens_on_one_Si": 5, "O_O_bonds": 0}, "structure_from_the_learned_potentials": {"cell_angstrom": [10.5, 10.5, 30.0], "elements": "O Si O O O O Si O O O Si O O O Si O O Si O Si O Si O O O Si O Si Si O Si Si O O O O Si O O O O O Si O O O O O Si Si Si Si O O O O O O O O Si O O Si Si Si O O Si O Si O O Hf O Hf Hf Hf Hf O Hf O Hf Hf O O Hf O Hf O Hf O Hf O O Hf O O O Hf O Hf O O O O O O O O O O Hf O O O O O O O O O O O Hf Hf Hf O Hf O O Hf O O O O Hf O Hf O Hf O O O O Tl Tl O O Tl Tl Tl Tl Tl O O Tl O Tl Tl Tl Tl", "tags": "010100001001101001000101011101000010001111011110110101011011111010010011112211221221121212112222111112212221122121222111122212211112121112222121111111111111111111", "positions_angstrom": [[2.121, 7.28, 5.006], [6.221, 8.41, 9.709], [10.264, 1.556, 7.741], [5.924, 2.033, 11.163], [2.691, 8.242, 7.495], [8.355, 8.876, 6.56], [4.831, 10.38, 5.89], [0.05, 10.174, 5.78], [0.291, 9.574, 13.926], [6.27, 8.581, 8.128], [0.687, 0.964, 6.517], [2.378, 9.224, 11.143], [1.583, 2.592, 9.564], [10.127, 7.461, 5.377], [2.033, 7.654, 11.066], [0.096, 8.623, 7.793], [5.405, 4.219, 6.156], [5.959, 5.422, 9.84], [1.073, 3.748, 7.346], [0.381, 2.865, 8.5], [3.674, 9.359, 5.311], [8.784, 4.247, 10.493], [3.021, 3.514, 5.483], [9.107, 7.54, 13.024], [0.8, 4.905, 5.022], [4.692, 1.799, 12.264], [5.179, 2.234, 13.699], [7.501, 1.814, 11.314], [0.868, 6.426, 5.59], [7.373, 4.65, 9.792], [1.425, 3.586, 5.77], [3.498, 0.993, 8.112], [4.831, 1.484, 5.415], [4.603, 10.494, 7.482], [8.29, 1.054, 10.055], [6.742, 6.724, 6.399], [9.913, 8.779, 6.33], [4.023, 2.496, 7.714], [4.844, 9.019, 10.246], [3.919, 5.067, 13.331], [9.872, 9.544, 11.379], [9.461, 5.492, 11.292], [6.857, 8.356, 6.642], [2.188, 4.598, 11.234], [3.337, 6.852, 11.499], [9.721, 3.676, 9.32], [6.304, 6.926, 10.31], [1.055, 6.288, 7.208], [3.581, 5.244, 11.784], [10.013, 6.182, 12.647], [1.317, 7.613, 8.098], [10.243, 8.73, 12.755], [0.813, 2.128, 5.367], [0.779, 7.418, 12.155], [2.126, 0.716, 7.26], [4.361, 0.166, 12.15], [3.405, 0.633, 9.669], [6.137, 9.443, 5.646], [8.306, 3.17, 11.642], [1.43, 7.247, 9.646], [3.734, 10.037, 10.788], [0.681, 2.432, 11.991], [4.902, 4.814, 10.896], [5.452, 5.758, 6.769], [8.477, 10.212, 10.971], [3.242, 7.932, 5.978], [4.287, 6.706, 6.162], [7.488, 9.081, 10.443], [4.372, 2.923, 6.171], [5.309, 5.519, 8.376], [1.888, 2.964, 11.144], [10.491, 5.336, 13.856], [7.594, 5.82, 17.515], [7.972, 5.688, 19.474], [2.532, 3.408, 22.973], [4.282, 4.822, 23.459], [4.043, 5.691, 19.404], [9.528, 3.102, 20.881], [4.282, 10.07, 23.472], [6.036, 5.934, 23.179], [6.025, 8.609, 20.911], [9.531, 3.405, 22.977], [0.782, 4.82, 23.459], [2.54, 8.414, 20.824], [2.544, 9.732, 19.338], [2.532, 0.682, 23.176], [9.52, 8.424, 20.822], [4.281, 8.696, 24.944], [0.78, 0.563, 19.536], [7.778, 3.447, 24.932], [4.299, 0.611, 19.466], [4.16, 0.565, 17.435], [9.533, 2.154, 24.561], [2.531, 8.656, 22.989], [4.278, 3.45, 24.93], [0.783, 10.068, 23.472], [0.787, 2.011, 21.092], [7.573, 7.328, 20.6], [6.034, 9.78, 19.306], [0.776, 5.819, 19.822], [7.804, 9.798, 21.32], [7.784, 4.82, 23.462], [0.781, 6.254, 24.99], [7.893, 0.644, 17.442], [4.282, 1.011, 24.989], [6.029, 3.41, 22.975], [6.029, 8.658, 22.989], [0.776, 4.538, 21.374], [7.857, 4.565, 21.297], [0.782, 1.01, 24.991], [0.785, 3.449, 24.93], [9.545, 1.768, 19.306], [2.532, 7.401, 24.568], [4.196, 4.566, 21.276], [7.787, 6.254, 24.993], [9.532, 0.677, 23.181], [6.034, 0.683, 23.179], [0.778, 7.27, 21.226], [7.816, 0.495, 12.31], [4.296, 2.034, 21.041], [0.784, 9.765, 21.263], [9.533, 5.932, 23.175], [9.53, 8.654, 22.988], [4.282, 6.255, 24.988], [6.017, 3.199, 20.849], [7.78, 10.068, 23.474], [6.032, 2.158, 24.56], [9.509, 9.743, 19.343], [2.535, 3.108, 20.866], [2.522, 1.774, 19.272], [9.641, 4.463, 19.328], [2.533, 2.159, 24.558], [4.492, 7.328, 20.551], [2.531, 5.934, 23.174], [2.385, 4.46, 19.313], [4.255, 9.796, 21.315], [7.756, 0.614, 19.47], [7.782, 1.009, 24.994], [9.534, 7.4, 24.568], [0.782, 8.696, 24.944], [6.034, 7.403, 24.57], [6.028, 4.717, 19.453], [7.777, 8.694, 24.946], [6.016, 1.878, 19.222], [4.48, 5.794, 17.488], [2.494, 5.515, 15.237], [2.537, 9.214, 16.878], [0.779, 0.517, 17.468], [3.359, 2.453, 11.651], [6.163, 4.364, 13.848], [9.417, 2.449, 16.976], [9.508, 9.381, 16.786], [5.996, 7.284, 16.577], [5.994, 0.328, 15.948], [9.673, 6.979, 19.282], [2.365, 6.988, 19.278], [0.107, 1.63, 13.997], [7.75, 2.044, 21.034], [6.15, 8.75, 13.198], [2.521, 2.235, 16.838], [9.773, 5.905, 16.388], [5.977, 3.77, 17.138]]}, "structure_after_r2SCAN": {"cell_angstrom": [10.5, 10.5, 30.0], "elements": "O Si O O O O Si O O O Si O O O Si O O Si O Si O Si O O O Si O Si Si O Si Si O O O O Si O O O O O Si O O O O O Si Si Si Si O O O O O O O O Si O O Si Si Si O O Si O Si O O Hf O Hf Hf Hf Hf O Hf O Hf Hf O O Hf O Hf O Hf O Hf O O Hf O O O Hf O Hf O O O O O O O O O O Hf O O O O O O O O O O O Hf Hf Hf O Hf O O Hf O O O O Hf O Hf O Hf O O O O Tl Tl O O Tl Tl Tl Tl Tl O O Tl O Tl Tl Tl Tl", "tags": "010100001001101001000101011101000010001111011110110101011011111010010011112211221221121212112222111112212221122121222111122212211112121112222121111111111111111111", "positions_angstrom": [[2.121, 7.28, 5.006], [6.239, 8.421, 9.715], [10.264, 1.556, 7.741], [5.941, 2.052, 11.01], [2.691, 8.242, 7.495], [8.355, 8.876, 6.56], [4.831, 10.38, 5.89], [0.05, 10.174, 5.78], [0.197, 9.64, 13.887], [6.27, 8.581, 8.128], [0.687, 0.964, 6.517], [2.397, 9.24, 11.168], [1.543, 2.582, 9.591], [10.127, 7.461, 5.377], [2.03, 7.677, 11.084], [0.096, 8.623, 7.793], [5.405, 4.219, 6.156], [5.946, 5.441, 9.845], [1.073, 3.748, 7.346], [0.381, 2.865, 8.5], [3.674, 9.359, 5.311], [8.765, 4.298, 10.417], [3.021, 3.514, 5.483], [9.015, 7.669, 12.848], [0.8, 4.905, 5.022], [4.745, 1.855, 12.158], [5.301, 2.29, 13.565], [7.515, 1.863, 11.207], [0.868, 6.426, 5.59], [7.336, 4.634, 9.735], [1.425, 3.586, 5.77], [3.498, 0.993, 8.112], [4.831, 1.484, 5.415], [4.603, 10.494, 7.482], [8.305, 1.101, 9.955], [6.742, 6.724, 6.399], [9.913, 8.779, 6.33], [4.023, 2.496, 7.714], [4.856, 9.022, 10.245], [3.833, 5.028, 13.364], [9.914, 9.644, 11.284], [9.408, 5.603, 11.135], [6.857, 8.356, 6.642], [2.181, 4.625, 11.198], [3.308, 6.865, 11.555], [9.711, 3.716, 9.258], [6.338, 6.935, 10.295], [1.055, 6.288, 7.208], [3.559, 5.254, 11.814], [9.88, 6.286, 12.525], [1.317, 7.613, 8.098], [10.208, 8.819, 12.677], [0.813, 2.128, 5.367], [0.73, 7.473, 12.127], [2.126, 0.716, 7.26], [4.392, 0.227, 12.11], [3.393, 0.624, 9.658], [6.137, 9.443, 5.646], [8.335, 3.204, 11.57], [1.453, 7.271, 9.648], [3.752, 10.044, 10.788], [0.783, 2.464, 12.105], [4.903, 4.866, 10.929], [5.452, 5.758, 6.769], [8.496, 10.264, 10.876], [3.242, 7.932, 5.978], [4.287, 6.706, 6.162], [7.529, 9.111, 10.373], [4.372, 2.923, 6.171], [5.309, 5.519, 8.376], [1.904, 2.99, 11.156], [10.221, 5.387, 13.735], [6.658, 5.666, 17.353], [7.031, 5.496, 19.316], [1.575, 3.202, 22.822], [3.325, 4.617, 23.308], [3.103, 5.521, 19.286], [8.575, 2.913, 20.733], [3.325, 9.864, 23.321], [5.079, 5.729, 23.027], [5.072, 8.409, 20.769], [8.574, 3.199, 22.826], [-0.175, 4.614, 23.308], [1.584, 8.223, 20.679], [1.585, 9.543, 19.2], [1.575, 0.477, 23.025], [8.564, 8.223, 20.669], [3.324, 8.49, 24.793], [-0.174, 0.367, 19.403], [6.821, 3.241, 24.78], [3.345, 0.408, 19.338], [3.195, 0.368, 17.299], [8.576, 1.948, 24.41], [1.574, 8.451, 22.838], [3.321, 3.245, 24.778], [-0.174, 9.862, 23.321], [-0.167, 1.812, 20.939], [6.612, 7.138, 20.421], [5.076, 9.567, 19.15], [-0.168, 5.63, 19.678], [6.849, 9.603, 21.161], [6.827, 4.614, 23.311], [-0.176, 6.049, 24.838], [6.956, 0.445, 17.309], [3.326, 0.806, 24.838], [5.072, 3.204, 22.824], [5.072, 8.452, 22.838], [-0.176, 4.335, 21.216], [6.908, 4.37, 21.135], [-0.174, 0.804, 24.84], [-0.172, 3.243, 24.778], [8.582, 1.572, 19.164], [1.575, 7.196, 24.417], [3.249, 4.372, 21.124], [6.83, 6.048, 24.841], [8.575, 0.471, 23.03], [5.077, 0.477, 23.027], [-0.181, 7.07, 21.084], [7.827, 0.551, 12.211], [3.34, 1.84, 20.891], [-0.186, 9.565, 21.105], [8.576, 5.727, 23.023], [8.573, 8.448, 22.836], [3.325, 6.05, 24.837], [5.064, 3.001, 20.7], [6.824, 9.862, 23.323], [5.075, 1.952, 24.408], [8.556, 9.533, 19.176], [1.581, 2.921, 20.717], [1.564, 1.582, 19.127], [8.691, 4.264, 19.162], [1.576, 1.953, 24.407], [3.536, 7.137, 20.436], [1.574, 5.729, 23.022], [1.458, 4.275, 19.157], [3.306, 9.606, 21.161], [6.789, 0.42, 19.352], [6.825, 0.803, 24.843], [8.577, 7.195, 24.417], [-0.175, 8.49, 24.793], [5.077, 7.198, 24.419], [5.084, 4.517, 19.297], [6.82, 8.489, 24.794], [5.068, 1.671, 19.081], [3.606, 5.734, 17.385], [1.969, 5.197, 15.084], [1.574, 8.993, 16.69], [-0.19, 0.321, 17.321], [3.414, 2.515, 11.562], [6.115, 4.448, 13.866], [8.441, 2.283, 16.841], [8.558, 9.252, 16.677], [5.101, 7.278, 16.54], [5.036, 0.277, 15.871], [8.731, 6.786, 19.13], [1.42, 6.804, 19.148], [-0.381, 1.697, 13.886], [6.796, 1.846, 20.899], [6.21, 9.001, 13.406], [1.547, 2.025, 16.738], [8.91, 5.766, 16.233], [5.03, 3.739, 16.949]]}, "run_times": ["melt and quench of 2 cells with the learned potential PET-MAD, 64 runs (162 atoms): 2,665 to 5,609 s each on 4 vCPUs (AMD EPYC, Intel Xeon).", "r²SCAN relaxation, 119 runs (162 atoms): 107 to 829 s each on 16 vCPUs (AMD EPYC, Intel Xeon).", "HSE06 single point, 4 runs (162 atoms): 426 to 900 s each on 16 vCPUs (AMD EPYC, Intel Xeon)."]}